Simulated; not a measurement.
{"formula": "MgO", "space_group": "Fm-3m", "property": "a dopant's or impurity's charge states, levels and formation energy", "of": {"defect": "interstitial B"}, "series": ["Guests between the atoms in MgO (Fm-3m)", "B between the atoms in different crystals"], "results": {"r²SCAN": {"method": {"name": "r²SCAN supercell at one k-point, searched from several starting structures in PBEsol, corrected for its size, and set against HSE06's band edges, with the energies of the states that are stable or nearly so from a larger supercell of 160 atoms", "program": "VASP 6.6.1 for the supercells and the alignment of the band edges, and our DFT code for the host's permittivities, gap in HSE06 and competing phases, with our own scripts for the search, the relaxations and the size correction", "known_error": "As it's run here, against 10 measured levels of interstitials (all in Si or Ge), this method was 0.08 eV off on average, or 7% of the gap (18% at worst), where guessing mid-gap is 27% off. Any that it didn't find in the gap (2) count as at its edge. That passed our mark. The tests of the method as it's run here weren't blind: the calculation, and our rules for which values count, were refined after results on those cases had been seen, though nothing was fitted to them. Formation energies were checked only for 8 interstitial 3d metals in Si, and were 0.43 eV (16%) from measured ones on average, and mostly too low.", "formation_energies": "They are VASP's, all lowered by 0.17 eV, which is our DFT code's difference from it on single points at a charge of +3, each with its own elements. That is because VASP's PAW files here are lighter. At a charge of −1 the shifted energy still lies about 0.17 eV below our DFT code's."}, "values": {"host_band_gap_in_HSE06_eV": 6.54, "stable_charges": [3, 0, -1], "further_charges_may_be_stable": true, "transition_levels": [{"charges": "+3/0", "above_valence_band_eV": 4.48, "below_conduction_band_eV": 2.06}, {"charges": "0/-1", "above_valence_band_eV": 5.31, "below_conduction_band_eV": 1.23}], "formation_energy_with_fermi_level_at_valence_band_top_eV": {"+3": -5.51, "+2": -0.45, "+1": 3.5, "0": 7.93, "-1": 13.24, "-2": 20.05}, "formation_energy_with_fermi_level_in_mid_gap_eV": 4.3, "growth_for_these_energies": {"favours_the_defect": "most", "chemical_potentials_from_elements_at_0_K_eV": {"B": -0.05}, "in_equilibrium_with": ["solid MgB₇ from the Materials Project", "solid B₆O from the Materials Project"]}, "unpaired_electrons": {"+3": 0, "0": 1, "-1": 2}, "capture_of_a_carrier": {"charge_before": 0, "captures": "hole", "zero_phonon_line_eV": 4.43, "relaxation_energy_eV": 1.28, "mean_phonon_energy_meV": 115, "huang_rhys_factor": 11.1, "classical_barrier_to_nonradiative_capture_eV": 1.93, "emission_peak_if_radiative_eV": 3.15, "emission_width_at_300_K_eV": 0.92}}, "bader_charges": {"method": "Bader's partition of r²SCAN's density in our DFT code, on VASP's structures and spins, in units of e. They are usually much smaller than formal charges.", "by_the_cell's_charge": {"+3": {"guest": 2.34, "nearest_neighbours": [{"element": "O", "count": 4, "mean_charge": -1.71, "in_the_perfect_crystal": -1.74}]}, "0": {"guest": -0.04, "nearest_neighbours": [{"element": "O", "count": 1, "mean_charge": -1.71, "in_the_perfect_crystal": -1.74}]}, "−1": {"guest": -0.71, "nearest_neighbours": [{"element": "O", "count": 1, "mean_charge": -1.75, "in_the_perfect_crystal": -1.74}]}}}, "second_code": {"method": "Our DFT code repeated the stable states in r²SCAN as single points on VASP's structures and spins, with its own PAW files and its own energies of the elements. It then searched each for a lower electronic state, with the spin free and the atoms held. The structures, the band edges, any change in a larger supercell and any hydrogen-like estimate are taken from the first calculation, so those aren't checked.", "levels_above_valence_band": {"(+3/0)": {"VASP_eV": 4.48, "dft_eV": 4.54, "difference_as_percent_of_the_gap": 0.8}, "(0/−1)": {"VASP_eV": 5.31, "dft_eV": 5.31, "difference_as_percent_of_the_gap": 0.1}}, "formation_energy_from_the_elements_in_mid_gap": {"VASP_eV": 4.41, "dft_eV": 4.25, "difference_as_percent": -3.7}, "search_by_charge": {"+3": "It found no state more than 0.05 eV lower.", "0": "It found no state more than 0.05 eV lower.", "−1": "It found no state more than 0.05 eV lower."}}}, "HSE06": {"method": {"name": "HSE06 supercell at one k-point, with the atoms relaxed from where r²SCAN left them after a search in PBEsol, and corrected for its size, with r²SCAN's changes of energy in a larger supercell of 160 atoms", "program": "Our DFT code, after the semilocal runs in VASP 6.6.1, with our own scripts for the search, the relaxations and the size correction", "known_error": "As it's run here, against 9 measured levels of interstitials (all in Si or Ge), this method was 0.13 eV off on average, or 12% of the gap (28% at worst), where guessing mid-gap is 26% off. Any that it didn't find in the gap (2) count as at its edge. That missed our pass mark, since it lacked over a fifth of the levels. It gave no value for 1 more. The tests of the method as it's run here weren't blind: the calculation, and our rules for which values count, were refined after results on those cases had been seen, though nothing was fitted to them."}, "values": {"host_band_gap_eV": 6.54, "stable_charges": [3, 0, -1], "transition_levels": [{"charges": "+3/0", "above_valence_band_eV": 4.61, "below_conduction_band_eV": 1.93}, {"charges": "0/-1", "above_valence_band_eV": 5.25, "below_conduction_band_eV": 1.29}]}}, "DD-RSH-CAM": {"method": {"name": "DD-RSH-CAM supercell at one k-point, with the atoms relaxed from where r²SCAN left them after a search in PBEsol, and corrected for its size, with r²SCAN's changes of energy in a larger supercell of 160 atoms", "program": "Our DFT code, after the semilocal runs in VASP 6.6.1, with our own scripts for the search, the relaxations and the size correction", "known_error": "As it's run here, against 9 measured levels of interstitials (all in Si or Ge), this method was 0.23 eV off on average, or 20% of the gap (54% at worst), and mostly too high, where guessing mid-gap is 26% off. Any that it didn't find in the gap (2) count as at its edge. That missed our pass mark, since it lacked over a fifth of the levels. It gave no value for 1 more. The tests of the method as it's run here weren't blind: the calculation, and our rules for which values count, were refined after results on those cases had been seen, though nothing was fitted to them."}, "values": {"host_band_gap_eV": 8.53, "stable_charges": [3, 0, -1, -2, -3], "transition_levels": [{"charges": "+3/0", "above_valence_band_eV": 6.04, "below_conduction_band_eV": 2.48}, {"charges": "0/-1", "above_valence_band_eV": 6.6, "below_conduction_band_eV": 1.93}, {"charges": "-1/-2", "above_valence_band_eV": 8.07, "below_conduction_band_eV": 0.46}, {"charges": "-2/-3", "above_valence_band_eV": 8.5, "below_conduction_band_eV": 0.03}]}}}, "agreement": "The functionals r²SCAN, HSE06 and DD-RSH-CAM agree that this defect can turn positive (a donor level) or negative (an acceptor level), but not on its charges: in r²SCAN and HSE06 it is stable at a charge of +3, 0 and −1; in DD-RSH-CAM at +3, 0, −1, −2 and −3. A level counts here however deep it is, and needn't dope the crystal. Further charges may be stable in r²SCAN. Of the levels that can be compared, (0/−1) differs most: r²SCAN, HSE06 and DD-RSH-CAM put it 81%, 80% and 77% of the way up their gaps, and differ by 4% of the gap. These results aren't independent: the hybrids start from r²SCAN's structures and spins, or from each other's, and try no other charge, and r²SCAN takes HSE06's band edges.", "formation_energy_from_the_elements_in_mid_gap": {"about": "The guest comes from its element at 0 K, and any atom that it replaces returns to its own, so no compound limits their chemical potentials. The Fermi level is in the middle of HSE06's gap, and each method has its own lowest charge there. The elements have r²SCAN's structures and magnetic orders in each method, but for weak moments and moves worth under 0.05 eV, and any change that r²SCAN found in a larger supercell is added in each. Unless it's noted otherwise, the r²SCAN and rev-vdW-DF2 values are VASP's, shifted by our DFT code's difference from it on single points in r²SCAN. The HSE06 value comes from the same code and supercells as its levels, with no dispersion forces. The rev-vdW-DF2 value comes from single points in VASP on r²SCAN's structures and spins, at each charge within 0.5 eV of the lowest in r²SCAN. HSE06's and rev-vdW-DF2's formation energies haven't been checked against measurements.", "r²SCAN": {"program": "VASP, shifted towards our DFT code", "charge": 3, "energy_eV": 4.25}, "HSE06": {"program": "our DFT code", "charge": 3, "energy_eV": 3.98, "by_charge_with_fermi_level_at_valence_band_top_eV": {"+3": -5.83, "0": 8.0, "−1": 13.25}}, "rev-vdW-DF2": {"program": "VASP, shifted towards our DFT code", "charge": 3, "energy_eV": 4.37}, "agreement": {"on_the_sign": "they agree", "spread_eV": 0.39, "spread_as_percent_of_the_mean_size": 9}}, "explaining_quantities": {"about": "These are for the first supercell, and the charges that came out stable, except those whose energy is only an estimate. Each functional relaxes from the last one's structure, and stops once it's predicted to gain under 8 meV more (16 in r²SCAN, after its first step), so distances may be a few hundredths of an Å off its own minimum, or still the last one's. One k-point can split bonds that should be equal, by as much as 6% for a soft centre in a narrow gap, and so a splitting of that size doesn't show a real distortion. A guest's move off its site may be false too. Orbitals are Kohn–Sham ones at the supercell's one k-point, which misses the band edges, and count from that functional's own valence-band top with no correction for the cell's charge, so they aren't transition levels. The nearest atoms needn't all be bonded.", "host_band_edges_on_r²SCAN's_structure_with_the_mean_potentials_aligned": {"r²SCAN": {"valence_band_top_eV": 0.0, "conduction_band_bottom_eV": 5.66}, "HSE06": {"valence_band_top_eV": -0.84, "conduction_band_bottom_eV": 5.7}}, "host_static_permittivity_in_r²SCAN_principal_values": [9.8, 9.8, 9.8], "r²SCAN": {"moments_and_shares": "within VASP's atomic spheres", "by_charge": {"+3": {"no_atom_moved_in_this_functional": true, "nearest_atoms_Å": {"O": [1.5, 1.5, 1.5, 1.5]}, "largest_move_of_a_host_atom_Å": 0.36, "the_cell's_moment_μB": 0, "highest_filled_orbital": {"eV": -0.35, "percent_on_the_guest": 0}, "lowest_empty_orbital": {"eV": 5.93, "percent_on_the_guest": 1}}, "0": {"no_atom_moved_in_this_functional": true, "nearest_atoms_Å": {"O": [1.29], "Mg": [2.12, 2.16, 2.16]}, "largest_move_of_a_host_atom_Å": 1.02, "the_cell's_moment_μB": 1, "moment_on_the_guest_μB": 0.3, "highest_filled_orbital": {"eV": 3.62, "percent_on_the_guest": 44}, "lowest_empty_orbital": {"eV": 4.64, "percent_on_the_guest": 45}}, "-1": {"no_atom_moved_in_this_functional": true, "nearest_atoms_Å": {"O": [1.37], "Mg": [2.14, 2.14, 2.14]}, "largest_move_of_a_host_atom_Å": 1.22, "the_cell's_moment_μB": 2, "moment_on_the_guest_μB": 0.56, "highest_filled_orbital": {"eV": 3.97, "percent_on_the_guest": 41}, "lowest_empty_orbital": {"eV": 5.98, "percent_on_the_guest": 32}}}}, "HSE06": {"moments_and_shares": "Hirshfeld's and Voronoi's, in our DFT code", "by_charge": {"+3": {"nearest_atoms_Å": {"O": [1.49, 1.49, 1.49, 1.49]}, "largest_move_of_a_host_atom_Å": 0.36, "the_cell's_moment_μB": 0, "highest_filled_orbital": {"eV": -0.35, "percent_on_the_guest": 0}, "lowest_empty_orbital": {"eV": 6.91, "percent_on_the_guest": 1}}, "0": {"nearest_atoms_Å": {"O": [1.28], "Mg": [2.12, 2.17, 2.17]}, "largest_move_of_a_host_atom_Å": 1.0, "the_cell's_moment_μB": 1, "moment_on_the_guest_μB": 0.41, "highest_filled_orbital": {"eV": 3.95, "percent_on_the_guest": 47}, "lowest_empty_orbital": {"eV": 5.82, "percent_on_the_guest": 46}}, "-1": {"nearest_atoms_Å": {"O": [1.36], "Mg": [2.13, 2.14, 2.14]}, "largest_move_of_a_host_atom_Å": 1.2, "the_cell's_moment_μB": 2, "moment_on_the_guest_μB": 0.77, "highest_filled_orbital": {"eV": 4.24, "percent_on_the_guest": 45}, "lowest_empty_orbital": {"eV": 6.93, "percent_on_the_guest": 32}}}}, "DD-RSH-CAM": {"moments_and_shares": "Hirshfeld's and Voronoi's, in our DFT code", "by_charge": {"+3": {"nearest_atoms_Å": {"O": [1.47, 1.47, 1.47, 1.47]}, "largest_move_of_a_host_atom_Å": 0.35, "the_cell's_moment_μB": 0, "highest_filled_orbital": {"eV": -0.37, "percent_on_the_guest": 0}, "lowest_empty_orbital": {"eV": 8.94, "percent_on_the_guest": 1}}, "0": {"nearest_atoms_Å": {"O": [1.26], "Mg": [2.13, 2.18, 2.18]}, "largest_move_of_a_host_atom_Å": 1.0, "the_cell's_moment_μB": 1, "moment_on_the_guest_μB": 0.41, "highest_filled_orbital": {"eV": 4.32, "percent_on_the_guest": 48}, "lowest_empty_orbital": {"eV": 8.0, "percent_on_the_guest": 45}}, "-1": {"nearest_atoms_Å": {"O": [1.35], "Mg": [2.15, 2.15, 2.15]}, "largest_move_of_a_host_atom_Å": 1.19, "the_cell's_moment_μB": 2, "moment_on_the_guest_μB": 0.78, "highest_filled_orbital": {"eV": 4.67, "percent_on_the_guest": 46}, "lowest_empty_orbital": {"eV": 9.1, "percent_on_the_guest": 27}}, "-2": {"nearest_atoms_Å": {"O": [1.43], "Mg": [2.15, 2.15, 2.16]}, "largest_move_of_a_host_atom_Å": 1.38, "the_cell's_moment_μB": 1, "moment_on_the_guest_μB": 0.38, "highest_filled_orbital": {"eV": 5.76, "percent_on_the_guest": 41}, "lowest_empty_orbital": {"eV": 9.12, "percent_on_the_guest": 36}}, "-3": {"nearest_atoms_Å": {"O": [1.53], "Mg": [2.13, 2.13, 2.13]}, "largest_move_of_a_host_atom_Å": 1.5, "the_cell's_moment_μB": 0, "highest_filled_orbital": {"eV": 5.92, "percent_on_the_guest": 39}, "lowest_empty_orbital": {"eV": 9.62, "percent_on_the_guest": 2}}}}}, "structure": {"host": {"relaxed_in": "r²SCAN", "relaxed_by": "our DFT code", "cell": {"a": 4.204}, "sites": [["Mg", "4a", 0, 0, 0], ["O", "4b", 0.5, 0.5, 0.5]], "starting_structure": "a measured one from the Crystallography Open Database"}, "defect_in_r²SCAN": {"supercell_vectors_Å": [[-6.306, 4.204, 6.306], [-6.306, -6.306, 4.204], [6.306, 4.204, 6.306]], "the_16_nearest_atoms_from_the_guest_by_charge_Å": {"+3": [["O", -0.87, 0.86, 0.87], ["O", 0.87, 0.87, -0.86], ["O", 0.87, -0.86, 0.87], ["O", -0.86, -0.87, -0.87], ["Mg", -1.26, 1.25, -1.24], ["Mg", 1.26, -1.26, -1.25], ["Mg", 1.26, 1.24, 1.27], ["Mg", -1.25, -1.26, 1.26], ["O", -1.06, 1.05, -3.17], ["O", 1.06, 3.17, 1.07], ["Mg", 1.04, 1.02, -3.2], ["Mg", 1.04, 3.2, -1.03], ["Mg", -1.03, -1.05, -3.2], ["O", -1.06, 3.19, -1.05], ["O", 1.06, -1.07, -3.18], ["O", 1.06, -3.19, -1.05]], "0": [["O", 0.7, 0.68, -0.83], ["Mg", 0.11, 0.11, 2.11], ["Mg", -2.15, 0.04, -0.18], ["Mg", 0.05, -2.15, -0.18], ["Mg", 0.15, 2.42, -0.18], ["Mg", 2.44, 0.14, -0.17], ["Mg", 0.08, 0.07, -2.51], ["O", -2.03, 0.11, 1.96], ["O", 0.12, -2.04, 1.96], ["O", -2.06, -2.07, -0.19], ["O", -1.95, 2.2, -0.2], ["O", 2.21, -1.95, -0.2], ["O", 0.14, 2.26, 1.93], ["O", 2.27, 0.13, 1.93], ["O", -1.99, 0.12, -2.32], ["O", 0.13, -2.0, -2.32]], "-1": [["O", 0.79, 0.78, -0.79], ["Mg", 0.05, 0.05, 2.13], ["Mg", 0.05, -2.14, -0.05], ["Mg", -2.14, 0.05, -0.06], ["Mg", 0.03, 2.34, -0.04], ["Mg", 0.03, 0.02, -2.35], ["Mg", 2.35, 0.03, -0.03], ["O", -2.1, 0.07, 2.09], ["O", 0.07, -2.1, 2.09], ["O", -2.1, -2.1, -0.07], ["O", 0.1, 2.24, 2.05], ["O", -2.06, 2.24, -0.1], ["O", 0.09, -2.06, -2.24], ["O", 2.24, 0.09, 2.06], ["O", -2.06, 0.09, -2.24], ["O", 2.24, -2.05, -0.09]]}}}, "notes": {"on all the methods": ["Charges from +3 to −3 were calculated, in a supercell of 78 atoms whose images lie 9.9 Å apart. There, at one mean-value k-point, away from Γ, VASP relaxed 79 defect structures with PBEsol, and then, with r²SCAN, the best at each charge that the defect held. A relaxation stops, often at its first step in the second functional, once it is predicted to gain under 4 meV more in the first or 8 meV in the second (16 after its first step), and that gain is counted. One that runs out of steps may have up to 50 meV left. The size correction (after Kumagai and Oba) uses a static permittivity of 9.8. Of the structures in PBEsol, 44 began from random places, at charges of +3, +1, 0, −1 and −2. Where PBEsol left other forms near the best there, the lowest few were relaxed in r²SCAN too. Last, seven in PBEsol began from the best structure of a nearby charge. That stage found no clearly lower state that is counted.", "Only its likeliest places and some random ones were calculated, so a lower one may have been missed.", "A guest that takes a host atom's site, and leaves that atom between the others, can count as this defect too, but the search often misses such forms. The values aren't compared with those of the two as separate defects, which may cost less.", "Only the nearest neighbours are listed, so longer bonds may be left out.", "Every value leaves out spin–orbit coupling, which in r²SCAN hardly changes the host's gap.", "The host was relaxed with its symmetry kept. On a coarser k-mesh that both codes took, VASP's gap with the supercell's PAW files differs from our DFT code's in HSE06 by −0.033 eV (−0.5%), and in DD-RSH-CAM by −0.105 eV (−1.2%). The conduction-band bottom is set by our DFT code's gap, so depths below it from VASP's cells would change by as much against VASP's own.", "DD-RSH-CAM's share of exact exchange comes from the electronic permittivity in r²SCAN, and wasn't made self-consistent. Fitted to the screening in the random-phase approximation on r²SCAN's bands, its inverse range is 1.47 Å⁻¹.", "The search can still miss a lower structure. In 91 settled defects of a random sample, twelve further random starting structures at each charge that they held lowered the least energy at some Fermi level by over 0.1 eV in 11, in r²SCAN's first supercell. The median of those falls was 0.4 eV (17% of the gap), and the largest 1.9 eV. Counting unstable charges too, 27 of 424 states fell by over 0.1 eV. This record's values include no such further random structures.", "To scale any error here, 0.1 eV is 1.5% of this crystal's gap in HSE06. The tests and other runs of ours that the methods' notes cite mostly used earlier builds of the programs."], "on r²SCAN": ["Aligned by the mean electrostatic potential, HSE06's valence-band top lies 0.84 eV below r²SCAN's, and its conduction-band bottom 0.04 eV above r²SCAN's, whose gap is 5.66 eV with the supercell's settings. Unless it is said below, a deep level stays put while those edges move, so its depth changes by that edge's shift.", "With r²SCAN, VASP also relaxed the states that are stable or nearly so in a larger supercell, of 160 atoms whose images lie 12.6 Å apart, and corrected them likewise. That changed their energies by −0.10 eV at +3, −0.08 eV at +2, −0.06 eV at +1, −0.06 eV at 0, −0.03 eV at −1 and +0.02 eV at −2. The results include those changes, while the structures and the relaxation that follows a capture are the first cell's. Any other charge takes the change of the nearest one that was repeated. Counting from the valence-band top, the first cell alone gave (+3/0) at 4.47 eV; (0/−1) at 5.28 eV.", "The level (+3/0) takes more than one electron at once (negative U), and there the charge +2 lies 0.58 eV higher and +1 lies 0.05 eV higher.", "At a charge of +3, it has 4 O at 1.50 Å. At a charge of 0, with one unpaired electron and 50% of the atoms' spin on one B, it has 1 O at 1.29 Å, and one O atom has moved 1.0 Å away from it. At a charge of −1, with two unpaired electrons and 68% of the atoms' spin on one B and one O, it has 1 O at 1.37 Å, and one O atom has moved 1.2 Å away from it.", "From its element at 0 K, whatever else that would form, it costs 0.05 eV less.", "At a charge of 0 the defect can capture a hole from the valence-band top, which frees 4.43 eV. The atoms then move, by 1.4 amu^½ Å in mass-weighted distance, and give 1.28 eV to phonons, so the emission peaks at 3.15 eV. Of that relaxation, 0.49 eV is the correction for the cell's size, mostly for the ions' polarisation beyond it. The motion and its forces are only those within the cell. By the forces that set off that motion, the phonons' mean energy is 115 meV, and so the Huang–Rhys factor is 11. That makes the band 0.91 eV wide at half its height in the cold, and 0.92 eV at 300 K. The two states' parabolas cross 1.9 eV up, which is the classical barrier to capture without light. Any error in HSE06's gap passes into these energies. This capture is at the level (+1/0), 4.43 eV above the valence-band top and 2.11 eV below the conduction-band bottom. That isn't among the levels above, since the state at a charge of +1 misses being stable by 0.05 eV where it comes nearest. In that state, it has 1 O at 1.21 Å, and one O atom has moved 0.9 Å away from it. Stiff modes rule the phonons' mean energy, so the Huang–Rhys factor is a lower bound. The hole is taken from its band's edge, though by this method it first traps itself in this crystal, by 0.33 eV, which would lower the zero-phonon line by as much. In our tests of an earlier version of this method in GaN, emission peaks were 0.15 to 0.9 eV too low, or 4 to 26% of its gap.", "With the Fermi level at the valence-band top, the formation energy is 27.35 eV at a charge of −3. By these runs that charge is never stable, and in a larger cell the defect may not keep it.", "O₂ is taken as no richer than at 1000 K and 1 bar, and all else is at 0 K. With the Fermi level less than 1.84 eV above the valence-band top its energy is below zero, so it would form until it had pushed the Fermi level back.", "The size correction reaches 2.3 eV in the first supercell, so the energy at a charge of +3 is less sure. HSE06 often makes so wide a gap too narrow, by a few tenths of an eV or, in the widest, by over 2 eV, so levels may lie further from one edge or both than is given, and one just inside the true gap may be missed. The edges' error also passes into the formation energies of charged states, and of those with a shallow or localised carrier.", "The chemical potentials rest on energies at 0 K in r²SCAN, by our DFT code, of the elements, the host and any competing phases, each relaxed within its symmetry and searched for lower magnetic states in small cells. Those phases were picked from lists of known and predicted crystals by earlier calculations and learned potentials' estimates, so one may have been missed. Unmeasured cells that seem to be only the host with a little of the guest weren't counted."], "on HSE06": ["Our DFT code then relaxed the perfect cell and seven of the defect's structures in HSE06, on the same lattice. The perfect cell's atoms hardly moved. The valence-band top is the perfect cell's highest level, moved by HSE06's step from its k-point to the true top, and the gap of 6.5 eV is HSE06's by our DFT code.", "At each structure's end our DFT code searched for a lower electronic state, with the net spin free. The atoms were held in that search, so it can miss a state that is lower only once they have moved. For the states that count it found none more than 0.03 eV lower.", "With r²SCAN, VASP also relaxed the states that are stable or nearly so in a larger supercell, of 160 atoms whose images lie 12.6 Å apart, and corrected them likewise. That changed their energies by −0.10 eV at +3, −0.08 eV at +2, −0.06 eV at +1, −0.06 eV at 0, −0.03 eV at −1 and +0.02 eV at −2. HSE06 wasn't run in that cell, and its energies at those charges are given the same changes. Any other charge takes the change of the nearest one that was repeated.", "As the Fermi level rises through the gap, the defect's charge goes from +3 to 0, then −1. (+3/0) lies 4.61 eV above the valence-band top and 1.93 eV below the conduction-band bottom. It takes more than one electron at once (negative U), and there the charge +2 lies 0.76 eV higher and +1 lies 0.23 eV higher. (0/−1) lies 5.25 eV above the valence-band top and 1.29 eV below the conduction-band bottom.", "Counting from the valence-band top, the study from r²SCAN's energies, in the same gap, has (+3/0) at 4.48 eV; (0/−1) at 5.31 eV.", "At a charge of +3, it has 4 O at 1.49 Å. At a charge of 0, with one unpaired electron and 57% of the atoms' spin on one B and one O, it has 1 O at 1.28 Å, and one O atom has moved 1.0 Å away from it. At a charge of −1, with two unpaired electrons and 39% of the atoms' spin on one B, it has 1 O at 1.36 Å, and one O atom has moved 1.2 Å away from it.", "The defect's own relaxation in HSE06 gained 0.01 eV at +3, 0.01 eV at +2, 0.01 eV at +1, 0.01 eV at 0, 0.01 eV at −1, 0.01 eV at −2 and 0.01 eV at −3.", "The following capture's numbers are only for information, and aren't settled, since one of its two states isn't counted as stable. At a charge of 0 the defect can capture a hole from the valence-band top, which frees 4.38 eV. The atoms then move, by 1.3 amu^½ Å in mass-weighted distance, and give 1.28 eV to phonons, so the emission peaks at 3.10 eV. Of that relaxation, 0.49 eV is the correction for the cell's size, mostly for the ions' polarisation beyond it. The motion and its forces are only those within the cell. By the forces that set off that motion, the phonons' mean energy is 120 meV, and so the Huang–Rhys factor is 11. That makes the band 0.92 eV wide at half its height in the cold, and 0.93 eV at 300 K. The two states' parabolas cross 1.9 eV up, which is the classical barrier to capture without light. Any error in HSE06's gap passes into these energies. This capture is at the level (+1/0), 4.38 eV above the valence-band top and 2.16 eV below the conduction-band bottom. That isn't among the levels above, since the state at a charge of +1 misses being stable by 0.23 eV where it comes nearest. In that state, it has 1 O at 1.21 Å, and one O atom has moved 0.9 Å away from it.", "HSE06 often makes so wide a gap too narrow, by a few tenths of an eV or, in the widest, by over 2 eV, so levels may lie further from one edge or both than is given, and one just inside the true gap may be missed.", "The search can miss holes that are trapped on separate anions, and the hybrid was given a further start for them only where its notes say so, on one choice of atoms. So a state with several holes may lie lower than any here, by some tenths of an eV or more, which would move or add levels on the valence band's side."], "on DD-RSH-CAM": ["Our DFT code then relaxed the perfect cell and seven of the defect's structures in DD-RSH-CAM, on the same lattice. The perfect cell's atoms hardly moved. The valence-band top is the perfect cell's highest level, moved by DD-RSH-CAM's step from its k-point to the true top, and the gap of 8.5 eV is DD-RSH-CAM's by our DFT code. DD-RSH-CAM's share of exact exchange falls from 100% at short range to 33% at long range, which is the inverse of the crystal's electronic permittivity, and is half way between at 0.3 Å.", "At each structure's end our DFT code searched for a lower electronic state, with the net spin free. The atoms were held in that search, so it can miss a state that is lower only once they have moved. For the states that count it found none more than 0.03 eV lower.", "With r²SCAN, VASP also relaxed the states that are stable or nearly so in a larger supercell, of 160 atoms whose images lie 12.6 Å apart, and corrected them likewise. That changed their energies by −0.10 eV at +3, −0.08 eV at +2, −0.06 eV at +1, −0.06 eV at 0, −0.03 eV at −1 and +0.02 eV at −2. DD-RSH-CAM wasn't run in that cell, and its energies at those charges are given the same changes. Any other charge takes the change of the nearest one that was repeated.", "As the Fermi level rises through the gap, the defect's charge goes from +3 to 0, then −1, then −2, then −3. (+3/0) lies 6.04 eV above the valence-band top and 2.48 eV below the conduction-band bottom. It takes more than one electron at once (negative U), and there the charge +2 lies 0.78 eV higher and +1 lies 0.32 eV higher. (0/−1) lies 6.60 eV above the valence-band top and 1.93 eV below the conduction-band bottom. (−1/−2) lies 8.07 eV above the valence-band top and 0.46 eV below the conduction-band bottom. (−2/−3) lies 8.50 eV above the valence-band top and 0.03 eV below the conduction-band bottom.", "Counting from the valence-band top, the study from r²SCAN's energies, in HSE06's gap of 6.5 eV, has (+3/0) at 4.48 eV; (0/−1) at 5.31 eV. That puts (+3/0) 2.06 eV and (0/−1) 1.23 eV below HSE06's conduction-band bottom.", "At a charge of +3, it has 4 O at 1.47 Å. At a charge of 0, with one unpaired electron and 58% of the atoms' spin on one B and one O, it has 1 O at 1.26 Å, and one O atom has moved 1.0 Å away from it. At a charge of −1, with two unpaired electrons and 55% of the atoms' spin on one B and one O, it has 1 O at 1.35 Å, and one O atom has moved 1.2 Å away from it. At a charge of −2, with one unpaired electron and 38% of the atoms' spin on one B, it has 1 O at 1.43 Å, and one O atom has moved 1.4 Å away from it. At a charge of −3, it has 1 O at 1.53 Å, and one O atom has moved 1.5 Å away from it.", "The defect's own relaxation in DD-RSH-CAM gained 0.06 eV at +3, 0.05 eV at +2, 0.04 eV at +1, 0.04 eV at 0, 0.03 eV at −1, 0.02 eV at −2 and 0.02 eV at −3.", "The following capture's numbers are only for information, and aren't settled, since one of its two states isn't counted as stable. At a charge of 0 the defect can capture a hole from the valence-band top, which frees 5.72 eV. The atoms then move, by 1.4 amu^½ Å in mass-weighted distance, and give 1.43 eV to phonons, so the emission peaks at 4.28 eV. Of that relaxation, 0.51 eV is the correction for the cell's size, mostly for the ions' polarisation beyond it. The motion and its forces are only those within the cell. By the forces that set off that motion, the phonons' mean energy is 123 meV, and so the Huang–Rhys factor is 12. That makes the band 0.99 eV wide at half its height in the cold, and 1.00 eV at 300 K. The two states' parabolas cross 3.2 eV up, which is the classical barrier to capture without light. Any error in DD-RSH-CAM's gap passes into these energies. This capture is at the level (+1/0), 5.72 eV above the valence-band top and 2.81 eV below the conduction-band bottom. That isn't among the levels above, since the state at a charge of +1 misses being stable by 0.32 eV where it comes nearest. In that state, it has 1 O at 1.19 Å, and one O atom has moved 0.9 Å away from it.", "That near the conduction-band bottom, and at so high a charge, (−2/−3) may not lie in the gap at all, given the error of the correction for the cell's size.", "In our tests on oxides of Zn, Cd or main-group metals, DD-RSH-CAM's gap was usually wider than the measured one, in nine of them by 0.7 eV on average. So this gap may be too wide, and levels may lie nearer one edge or both than is given.", "The search can miss holes that are trapped on separate anions, and the hybrid was given a further start for them only where its notes say so, on one choice of atoms. So a state with several holes may lie lower than any here, by some tenths of an eV or more, which would move or add levels on the valence band's side.", "At a charge of −3 it has in effect taken one O's site in the first supercell, so the atom without a site is the host's."]}, "run_times": ["HSE06 single point, with a search for lower states, in our DFT code, 2 runs (78 to 79 atoms): 138 to 170 s each on 8 vCPUs (AMD EPYC).", "HSE06 relaxation, with a search for lower states, in our DFT code, 9 runs (78 to 79 atoms): 84 to 690 s each on 8 vCPUs (AMD EPYC).", "HSE06 band edges of the host in our DFT code (2 atoms): 5 s on 16 vCPUs (AMD EPYC).", "DD-RSH-CAM single point, with a search for lower states, in our DFT code, 2 runs (78 to 79 atoms): 275 to 445 s each on 8 vCPUs (AMD EPYC, Intel Xeon).", "DD-RSH-CAM relaxation, with a search for lower states, in our DFT code, 9 runs (78 to 79 atoms): 141 to 1,334 s each on 8 vCPUs (AMD EPYC).", "DD-RSH-CAM band edges of the host in our DFT code (2 atoms): 6 s on 16 vCPUs (AMD EPYC).", "HSE06 single point of a reference in our DFT code (12 atoms): 20 s on 8 vCPUs (AMD EPYC).", "r²SCAN single point, with a search for lower states, in our DFT code, 4 runs (78 to 79 atoms): 38 to 200 s each on 8 vCPUs (AMD EPYC, Intel Xeon).", "r²SCAN single point of a reference in our DFT code (12 atoms): 4 s on 8 vCPUs (AMD EPYC)."]}